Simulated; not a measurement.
{"formula": "Li2Ge4O9", "space_group": "Pca2_1", "property": "refractive index and optical absorption", "method": {"name": "r²SCAN by independent particles, moved to HSE06's gap, without excitons, local fields, phonons or spin–orbit coupling", "program": "dft", "known_error": "In our tests on 54 crystals with direct gaps over 1.2 eV, it missed the refractive index measured below the gap by 3% on average, while Abbe numbers were about a quarter too high, and absorption near the edge was often only half the measured."}, "notes": ["The remaining notes are on the crystal's structure and ground state.", "The gap in r²SCAN is typically 20 to 30% too narrow, by our tests."], "structure": {"cell": {"a": 15.888, "b": 4.634, "c": 9.321}, "sites": [["Li", "4a", 0.0193, 0.0919, 0], ["Li", "4a", 0.2342, 0.9423, 0.1918], ["Ge", "4a", 0.0942, 0.4754, 0.6705], ["Ge", "4a", 0.0985, 0.4985, 0.2507], ["Ge", "4a", 0.1562, 0.9819, 0.4608], ["Ge", "4a", 0.204, 0.4872, 0.9595], ["O", "4a", 0.0043, 0.3424, 0.184], ["O", "4a", 0.0693, 0.7541, 0.3785], ["O", "4a", 0.071, 0.1987, 0.5487], ["O", "4a", 0.1253, 0.343, 0.8424], ["O", "4a", 0.1453, 0.667, 0.0974], ["O", "4a", 0.1611, 0.2063, 0.2957], ["O", "4a", 0.1649, 0.7435, 0.6219], ["O", "4a", 0.2366, 0.744, 0.3697], ["O", "4a", 0.2419, 0.2069, 0.5427]], "relaxed_in": "r²SCAN", "starting_structure": "a measured one from the Crystallography Open Database"}, "values": {"refractive_index_at_long_wavelengths": 1.72, "electronic_permittivity": 2.97, "refractive_index_at_589_nm": 1.74, "refractive_index_at_589_nm_by_polarisation": {"along a": 1.74, "along b": 1.74, "along c": 1.75}, "birefringence_at_long_wavelengths": 0.002, "birefringence_at_589_nm": 0.003, "abbe_number": 51, "onset_of_direct_absorption_at_1_per_μm_eV": 5.24, "onset_above_band_gap_eV": 0.35, "onset_of_direct_absorption_at_10_per_μm_eV": 6.2, "direct_absorption_at_589_nm_per_μm": 0, "efficiency_of_an_ideal_solar_cell_0.5_μm_thick_by_direct_absorption_percent": 0.0}, "ground_state": {"method": "r²SCAN", "program": "dft", "energy_above_hull_meV_per_atom": 17, "magnetic_order": "none"}, "notes_on_the_results": {"notes": ["Every transition is moved up by 1.19 eV, which makes the least direct gap 4.89 eV, as in HSE06. That is also its band gap.", "The transition across r²SCAN's least direct gap, at Γ, is forbidden or nearly so: its Kane energy 2|p|²/m is under 0.01 eV. The first transition at that point whose mean Kane energy is 1 eV or more lies 0.28 eV higher.", "Direct absorption that is under 1 per μm, but can still matter in a thick piece, begins at the least direct gap of 4.89 eV.", "Some polarisation reaches 1 per μm at 5.18 eV, and at 5.38 eV all of them do, a spread of 0.20 eV. By axis, it is first reached at 5.36 eV along a, 5.18 eV along b and 5.38 eV along c.", "Up to 12 eV, the mean ε₂, smoothed by 0.1 eV, has a peak of 3.9 at 11.6 eV.", "The onsets share the error of HSE06's gap. In our tests on crystals other than halides to which it gave 4 to 6 eV, HSE06 missed 14 measured band gaps by 0.4 eV on average, nearly always too narrow, and 28 edges of absorption by as much, either way."]}, "run_times": {"this_property": ["HSE06 single point with band energies (60 atoms, 8 k-points, bands at 5 k-points): 39 s on 32 vCPUs (AMD EPYC).", "r²SCAN single point with independent-particle optics (60 atoms, 30 k-points, 389 bands, k·p interpolation between the k-points): 89 s on 16 vCPUs (AMD EPYC).", "r²SCAN single point with independent-particle optics (60 atoms, 30 k-points, 1 k-point for the optics, 95 empty bands): 50 s on 16 vCPUs (AMD EPYC).", "Together these used 58 vCPU-minutes."]}}